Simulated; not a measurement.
{"formula": "Cu2SiS3", "space_group": "Cc", "property": "refractive index and optical absorption", "method": {"name": "r²SCAN by independent particles, moved to HSE06's gap, without excitons, local fields, phonons or spin–orbit coupling", "program": "dft", "known_error": "In our tests on 54 crystals with direct gaps over 1.2 eV, it missed the refractive index measured below the gap by 3% on average, while Abbe numbers were about a quarter too high, and absorption near the edge was often only half the measured."}, "notes": ["The onsets share the error of HSE06's gap. In our tests on 80 compounds of Cu or Ag, HSE06 missed the measured gap by 0.35 eV on average, and was usually too narrow.", "The remaining notes are on the crystal's structure and ground state.", "A crystal with this formula and space group has been made, but this one began from another, predicted structure, and needn't have the same arrangement of atoms.", "r²SCAN puts Cu's and Ag's filled d levels too high, so such a compound's gap is typically 0.6 to 1.1 eV too narrow, and can close."], "caution": "The crystal's structure or ground state is in some doubt; see the notes after the results.", "values": {"refractive_index_at_long_wavelengths": 2.67, "electronic_permittivity": 7.15, "refractive_index_at_589_nm": 2.9, "refractive_index_at_589_nm_by_polarisation": {"nearly perpendicular to the bc plane": 2.85, "along b": 2.89, "at 6° from c": 2.97}, "birefringence_at_long_wavelengths": 0.041, "birefringence_at_589_nm": 0.115, "abbe_number": null, "onset_of_direct_absorption_at_1_per_μm_eV": 2.58, "onset_above_band_gap_eV": 0.12, "onset_of_direct_absorption_at_10_per_μm_eV": 2.88, "direct_absorption_at_589_nm_per_μm": 0, "efficiency_of_an_ideal_solar_cell_0.5_μm_thick_by_direct_absorption_percent": 11.2}, "structure": {"cell": {"a": 6.308, "b": 11.103, "c": 6.289, "beta": 71.7}, "sites": [["Cu", "4a", -0.0003, 0.0874, -0.0027], ["Cu", "4a", 0, 0.2549, 0.5], ["Si", "4a", 0.0215, 0.4152, 0.9771], ["S", "4a", 0.3716, 0.4158, 0.8803], ["S", "4a", 0.3868, 0.0757, 0.8526], ["S", "4a", 0.3821, 0.2387, 0.3797]], "relaxed_in": "r²SCAN", "starting_structure": "a calculated one from the Open Quantum Materials Database"}, "ground_state": {"method": "r²SCAN", "program": "dft", "energy_above_hull_meV_per_atom": 6, "magnetic_order": "none"}, "notes_on_the_results": {"notes": ["Every transition is moved up by 0.85 eV, which makes the least direct gap 2.46 eV, as in HSE06. That is also its band gap.", "The transition across r²SCAN's least direct gap, at Γ, is allowed: its Kane energy 2|p|²/m is 1.17 eV, as a mean over polarisations. Another strong transition lies only 0.15 eV higher, and isn't counted.", "Some polarisation reaches 1 per μm at 2.48 eV, and at 2.66 eV all of them do, a spread of 0.18 eV. The first polarisation lies at 13° from c and the last nearly perpendicular to the bc plane, 69° apart.", "Up to 9 eV, the mean ε₂, smoothed, has a peak of 9.4 at 5.1 eV.", "The mean index rises by 0.2885 from 656 to 486 nm, for an Abbe number of 6.6, which doesn't count, since the crystal absorbs at or near those wavelengths.", "Sunlight (AM1.5G) offers 6.7 mA/cm² above the band gap of 2.46 eV, of which a film 500 nm thick on a mirror, with no reflection at its front, absorbs 5.6. With only the radiative loss of a perfect absorber with that gap, a film's efficiency would be 11.2%.", "The remaining notes are on the crystal's structure and ground state.", "The crystal's relaxation moved far from the starting structure."]}, "run_times": {"this_property": ["HSE06 single point with band energies (12 atoms, 45 k-points, bands at 6 k-points): 36 s on 16 vCPUs (AMD EPYC).", "r²SCAN single point with independent-particle optics, 2 runs (12 atoms, 100 k-points): 25 s (1 k-point for the optics, 19 empty bands) and 7.1 min (43 empty bands) on 4 vCPUs (AMD EPYC).", "Together these used 40 vCPU-minutes."]}}